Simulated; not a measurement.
{"material": "A monolayer of Ga₂Se₃, of α-In₂Se₃'s type, at −4% biaxial strain", "series": ["A monolayer of Ga₂Se₃: the biaxial strain changes"], "method": "Plane-wave PAW DFT in VASP, with static nuclei and a dipole correction, for a free-standing layer. It's relaxed in r²SCAN+rVV10 at 600 eV and 9×9 k-points, and everything is relaxed again in each of r²SCAN, PBEsol and LDA. In PBEsol and LDA, in which some of its forms have small gaps, the energies of its path and forms are instead from single points on those structures, with 18×18 k-points. The strain is from each method's own relaxed lattice (positive is tensile), and is held. No larger cell was tried, so an antipolar or other form could lie lower. HSE06 gives single points on the r²SCAN+rVV10 structures, at 350 eV and 9×9 k-points. Levels are generalised Kohn–Sham ones, on the mesh and the lines of symmetry, or for HSE06 on its mesh and at the main method's edges and valleys. Spin–orbit coupling is left out unless it's named, and starts with spin were tried in r²SCAN+rVV10. The layer's type of structure is assumed, and it may never have been made in that form. The polar form is tested by shaking it and relaxing it again without symmetry, in one cell. A reversal is the same in every cell, on the polar form's lattice. Its path is a climbing-image elastic band without symmetry, by way of the lowest of several forms that lie midway between the polarities. Any other of those that lies under that band's top gets a band too, and the lowest top, to within 1%, is the barrier. It's tested for a lower way beside it, by its curvatures or, if it's a midway form, by a shake. HSE06's barrier is only the highest of its energies at the summits and wells of r²SCAN+rVV10's path, and not its own saddle's. Real layers switch by nuclei and moving walls, so the barrier gives no coercive field or Curie temperature. The FFT grids are set by hand, so that compared runs share them, and VASP warns wherever one is under its accurate size.", "definitions": "The cell is hexagonal, with 5 atoms. In the polar form the planes are stacked as AbBcA from the bottom, so that the lower metal is fourfold and the upper one sixfold, and reversal swaps those. The polar shift is the middle anion's height over the metals' mean. A metal counts as sixfold if its second distance to that anion is under 1.38 times its first, unless both metals' are over 1.3 times and they have slid over 0.3 of the lattice constant from the stacking AbCaB. The potential's step is the electrostatic potential in the vacuum above less that below, and so is positive where the dipole points up. An electron's vacuum level is that much higher below than above. The polarisation is the dipole per area, which is ε₀ times the step. The barrier is the top of the path over the polar form, with that form's lattice held.", "known_errors": ["Against measurements, r²SCAN+rVV10's mean absolute error, as a share of their mean, is 0.4% for lattice constants (16 values; 8% in changes between like cases, with 15 of 16 the right way; mark met); 21% for polar displacements in the types of NbOI₂ and CuInP₂S₆ (8 values, mostly too low; 33% in changes between like cases, with 5 of 5 the right way; mark missed); 5% for the metals' pairing in NbOI₂'s type (3 values, mostly too high; 16% in changes between like cases, with 3 of 3 the right way; mark met); and it's right on whether one cell is polar, antipolar or centred for 17 of 17 compounds (mark met). The marks are our own, and were set beforehand. Nearly all those measurements are of bulk crystals, and some at room temperature. They don't include the lattices of SnS, SnSe, GeS or GeSe, on which the methods differ far more.", "Polarisations and barriers weren't checked against measurements. In an early sample of these monolayers, r²SCAN+rVV10's barriers differ from the RPA's by 4.6% (4 cases, mostly above, and 8% at worst). A barrier depends steeply on the lattice. Repeats with other shakes and four times the search found no lower form, and moved the relaxed barriers by up to 0.2 meV a cell in SnS, GeSe and In₂Se₃, and 2.5 meV (0.9%) in CuInP₂S₆.", "In an early sample, Quantum ESPRESSO differs from VASP by 0.1% (2 cases, mostly below, and 0.8% at worst) in the polarisation, and 3.0% (2 cases, and 47% at worst) in the barrier. Each such percentage is the sum of the differences' sizes over the sum of the values'. A later case can differ by more than the sample's worst.", "Band edges and gaps weren't checked against measurements. These methods' gaps, HSE06's included, are usually under a free layer's quasiparticle gap."], "doubts": ["Some of these results are doubtful; see the notes after them."], "verdict": {"r²SCAN+rVV10": "The polar form is a local minimum.", "r²SCAN": "The polar form is a local minimum.", "PBEsol": "The polar form is a local minimum.", "LDA": "The polar form is a local minimum.", "methods_agree_on_whether_it_has_a_stable_polar_form": "yes"}, "form_relaxed_from_a_polar_start": {"r²SCAN+rVV10": {"lattice_A": [3.625], "thickness_A": 6.43, "polar_shift_A": 0.344}, "r²SCAN": {"lattice_A": [3.641], "thickness_A": 6.42, "polar_shift_A": 0.345}, "PBEsol": {"lattice_A": [3.62], "thickness_A": 6.45, "polar_shift_A": 0.358}, "LDA": {"lattice_A": [3.586], "thickness_A": 6.41, "polar_shift_A": 0.356}, "r²SCAN+rVV10_bonds_A": ["Ga: 1 Se at 2.32, 3 Se at 2.41", "Ga: 3 Se at 2.46, 3 Se at 2.65"], "tension_along_x_and_y_N_per_m": {"r²SCAN+rVV10": [-6.68, -6.68], "r²SCAN": [-6.53, -6.53], "PBEsol": [-6.08, -6.08], "LDA": [-6.44, -6.44]}, "polarisation_pC_per_m": {"r²SCAN+rVV10": -12.19, "r²SCAN": -12.07, "PBEsol": -11.02, "LDA": -11.25, "HSE06": -12.61}, "potential's_step_V": {"r²SCAN+rVV10": -1.376, "r²SCAN": -1.364, "PBEsol": -1.245, "LDA": -1.27, "HSE06": -1.424}, "gap_eV": {"r²SCAN+rVV10": 1.235, "r²SCAN": 1.276, "PBEsol": 0.854, "PBEsol with spin–orbit coupling": 0.84, "LDA": 0.784, "HSE06": 1.685}, "valence_and_conduction_edges_against_the_vacuum_above_eV": {"r²SCAN+rVV10": [-5.979, -4.744], "r²SCAN": [-5.998, -4.722], "PBEsol": [-5.619, -4.765], "PBEsol with spin–orbit coupling": [-5.606, -4.767], "LDA": [-5.751, -4.967], "HSE06": [-6.235, -4.55]}, "their_places": {"r²SCAN+rVV10": ["0.23 of the way from Γ to M", "M"], "PBEsol with spin–orbit coupling": ["0.23 of the way from Γ to M", "0.96 of the way from Γ to M"], "HSE06": ["0.23 of the way from Γ to M", "M"]}}, "other_forms'_energies_on_that_lattice_meV_per_cell": {"with sixfold metals and the middle anion centred (AbCaB)": {"r²SCAN+rVV10": 285.48, "r²SCAN": 337.04, "PBEsol": 166.65, "LDA": 147.52, "HSE06": 325.88}, "with sixfold metals and the middle anion off-centre": {"r²SCAN+rVV10": 102.61, "PBEsol": 40.81, "LDA": 34.82}, "with both metals fourfold": {"r²SCAN+rVV10": 99.34, "r²SCAN": 87.54}, "polar, but stacked as AbBaC": {"r²SCAN+rVV10": 17.5, "r²SCAN": 16.27, "PBEsol": 22.34, "LDA": 24.9}}, "reversal_with_the_lattice_held": {"barrier_meV_per_cell": {"r²SCAN+rVV10": 100.15, "r²SCAN": 89.49, "PBEsol": 45.18, "LDA": 44.31, "HSE06": 85.39}, "methods_agree_that_the_top_is_above_the_polar_form": "yes", "route": {"r²SCAN+rVV10": "By the form with both metals fourfold, with a top on each side of that.", "r²SCAN": "By the form with both metals fourfold, with a top on each side of that.", "PBEsol": "By the form with sixfold metals and the middle anion off-centre, with a top on each side of that.", "LDA": "By the form with sixfold metals and the middle anion off-centre, with a top on each side of that."}, "r²SCAN+rVV10_path": {"note": "The second half is the first one's image.", "distance_over_all_atoms_A": [0.0, 0.3, 0.61, 0.92, 1.22, 1.52, 1.8, 2.1], "energy_meV_per_cell": [0.0, 6.1, 22.0, 48.5, 76.9, 98.0, 100.1, 99.3], "polar_shift_A": [0.34, 0.34, 0.31, 0.26, 0.2, 0.14, 0.07, 0.0], "potential's_step_V": [-1.38, -1.35, -1.24, -1.06, -0.78, -0.48, -0.2, 0.0], "bonds_at_the_top_A": ["Ga: 1 Se at 2.33, 1 Se at 2.40, 2 Se at 2.43, 1 Se at 3.41", "Ga: 1 Se at 2.34, 1 Se at 2.40, 1 Se at 2.43, 1 Se at 2.45, 1 Se at 3.10, 1 Se at 3.50"], "largest_force_left_at_the_top_eV_per_A": 0.01}}, "r²SCAN+rVV10_structure_relaxed_from_a_polar_start": {"cell_A": [[3.1394, -1.8125, 0.0], [3.1394, 1.8125, 0.0], [0.0, 0.0, 21.0]], "fractional_positions": {"Se": "0.0000 0.0000 0.3468; 0.3333 0.3333 0.5143; 0.0000 0.0000 0.6530", "Ga": "0.3333 0.3333 0.4040; 0.6667 0.6667 0.5918"}}, "notes_on_the_results": {"doubts": ["In PBEsol and LDA the gap closes with no polar shift or at the top, so those energies depend more on the k-mesh."]}, "run_times": ["r²SCAN+rVV10 relaxation in VASP, 5 runs (5 atoms): 229 to 680 s each on 8 vCPUs (AMD EPYC).", "r²SCAN+rVV10 single point and bands in VASP (5 atoms): 127 s on 16 vCPUs (AMD EPYC).", "r²SCAN+rVV10 relaxation in VASP, 5 runs (5 atoms): 558 to 1,781 s each on 16 vCPUs (AMD EPYC, Intel Xeon).", "r²SCAN+rVV10 elastic band in VASP (5 atoms): 2,541 s on 32 vCPUs (AMD EPYC).", "r²SCAN relaxation in VASP, 4 runs (5 atoms): 113 to 392 s each on 8 vCPUs (AMD EPYC, Intel Xeon).", "r²SCAN single point and bands in VASP (5 atoms): 95 s on 16 vCPUs (AMD EPYC).", "r²SCAN relaxation in VASP, 6 runs (5 atoms): 410 to 1,309 s each on 16 vCPUs (AMD EPYC).", "r²SCAN elastic band in VASP (5 atoms): 1,437 s on 32 vCPUs (AMD EPYC).", "PBEsol relaxation in VASP, 10 runs (5 atoms): 45 to 571 s each on 8 vCPUs (AMD EPYC, Intel Xeon).", "PBEsol single point and bands in VASP (5 atoms): 94 s on 8 vCPUs (AMD EPYC).", "PBEsol single point and bands with spin–orbit coupling in VASP (5 atoms): 223 s on 16 vCPUs (AMD EPYC).", "PBEsol elastic band in VASP (5 atoms): 1,138 s on 32 vCPUs (AMD EPYC).", "PBEsol single points in VASP, 3 runs (5 atoms): 41 to 63 s each on 8 vCPUs (AMD EPYC, Intel Xeon).", "PBEsol single points in VASP, 8 runs (5 atoms): 60 to 144 s each on 32 vCPUs (AMD EPYC, Intel Xeon).", "PBEsol single points in VASP, 3 runs (5 atoms): 51 to 397 s each on 16 vCPUs (AMD EPYC, Intel Xeon).", "LDA relaxation in VASP, 10 runs (5 atoms): 46 to 1,127 s each on 8 vCPUs (AMD EPYC, Intel Xeon).", "LDA single point and bands in VASP (5 atoms): 88 s on 8 vCPUs (AMD EPYC).", "LDA elastic band in VASP (5 atoms): 833 s on 32 vCPUs (AMD EPYC).", "LDA single points in VASP, 3 runs (5 atoms): 60 to 66 s each on 8 vCPUs (AMD EPYC).", "LDA single points in VASP, 8 runs (5 atoms): 60 to 288 s each on 32 vCPUs (AMD EPYC, Intel Xeon).", "LDA single points in VASP, 3 runs (5 atoms): 56 to 394 s each on 16 vCPUs (AMD EPYC, Intel Xeon).", "HSE06 single point in VASP, 4 runs (5 atoms): 570 to 1,555 s each on 32 vCPUs (AMD EPYC).", "r²SCAN+rVV10 single points with spin in VASP (5 atoms): 708 s on 16 vCPUs (AMD EPYC).", "r²SCAN+rVV10 single points with spin in VASP (5 atoms): 570 s on 8 vCPUs (AMD EPYC)."]}